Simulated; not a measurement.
{"material": "amorphous SiO₂/largely crystalline HfO₂ with an oxide layer of 50% Ca and 50% Mg, at 10.9×10¹⁴ cations/cm²", "family": "thinner and thicker dipole layers between amorphous silica and largely crystalline hafnia", "design": {"dopant": "Ca", "codopant": "Mg", "share": 50, "cations": 12}, "added_cations_1e14_per_cm2": {"Ca": 5.44, "Mg": 5.44}, "method": "Learned potentials made this structure. NEP89 quenched the two films, and PET-MAD relaxed them, and then, with every mass set to 25 u, melted the middle of the stack at 5000 K, held it at 3200 K for 4.5 ps, cooled it to 1400 K in 9 ps and then to 100 K, and relaxed it. r²SCAN at 500 eV (PAW, Γ point, dipole correction) then relaxed it for up to 12 steps, towards 0.12 eV/Å. Atoms tagged 0 stayed where the potentials put them, and those tagged 2 moved as one body. The undoped stacks' and crystalline oxides' values were calculated beforehand in the DFT code, with the same PAW files. A threshold shift is the vacuum step of a blank, which is the same stack with a layer of HfO₂, less this stack's. The blank's layer has as many cations as this one. What HSE06 adds to the blank is taken from a blank with eight. No cell was tested for whether bonds still join the silica to the hafnia.", "check_against_measurements": "At this dose the method failed its check. With La, Al and Y, mean shifts from the blank were 0.37 V off, where predicting no shift gives 0.29, though the three came out in the measured order. From the stack with no layer, which wasn't the check's zero, they were 0.20 V off. The measured values were interpolated or scaled from other doses, and the other elements and quantities are unchecked at this one. No measured shift was compared for Ca. Measured with Mg alone, in other stacks: −0.2 V (Ritzenthaler et al., ICICDT 2015) and −0.5 V (Sato et al., VLSI Symposium 2008), both at unknown doses.", "limits": "There is no silicon channel, gate metal or fixed charge, and the layer was put at the interface by hand. The potentials have no explicit long-range electrostatics. PET-MAD's energies favour large dipoles more than r²SCAN's do, so it probably exaggerates differences between layers. The slab's free faces can set its gap. The melt's height is fixed by an assumed volume for each oxide, which the added thickness mostly repeats.", "note": "This is one small glass. Its step scatters from glass to glass by 0.6 to 1.2 V, depending on the layer, so only the mean of many is a prediction. A state's shares are as the DFT code divides it among the atoms, and another division would give other shares.", "zero_of_the_shifts": "The blank only adds HfO₂ to HfO₂, which should shift nothing, yet its vacuum step lies 0.41 ± 0.05 V from that of the stack with no layer, for an unknown cause. So the zero of these shifts is unsure by about that much, and those from the blank were mostly more negative than the measured ones.", "threshold_shift_of_all_cells_V": {"mean": -1.0, "standard_error": 0.08, "cells": 127, "mean_from_the_stack_with_no_layer": -0.579}, "r2SCAN": {"vacuum_step_hafnia_less_silica_eV": -0.583, "slab_gap_eV": 4.047, "highest_filled_state_shares": {"O": 0.96, "Si": 0.02, "Hf": 0.01, "Ca": 0.01, "Mg": 0.01}, "lowest_empty_state_shares": {"O": 0.58, "Si": 0.2, "Hf": 0.02, "Ca": 0.08, "Mg": 0.11}, "threshold_shift_V": -1.195, "largest_force_left_eV_per_angstrom": 0.097, "dopants": {"Ca": {"effective_coordination_number": 5.06, "oxygen_bond_angstrom": 2.336, "share_of_its_oxygens_on_Si": 0.52, "share_of_its_oxygens_on_Hf": 0.59}, "Mg": {"effective_coordination_number": 3.79, "oxygen_bond_angstrom": 1.957, "share_of_its_oxygens_on_Si": 0.8, "share_of_its_oxygens_on_Hf": 0.3}}, "Si_O_Si_bridges": 38, "oxygens_on_one_Si": 20, "O_O_bonds": 0}, "structure_from_the_learned_potentials": {"cell_angstrom": [10.5, 10.5, 29.0], "elements": "O O O Si O O Si Si O O O O O O Si O O Si Si O O O Si O O Si Si Si Si O O O Si Si O O O O O O O O O Si O Si O O O O O O Si Si Si O Si O Si O Si O O Si O Si Si O O O O O O O Hf O O O Hf O O O Hf O O O O Hf Hf Hf O Hf Hf Hf O Hf Hf O Hf O Hf Hf O O O Hf Hf O O O O O Hf O O O Hf O O O Hf Hf O Hf O Hf Hf O O O O O O O O O Hf O O O O O O O Ca Mg O Mg Ca O O O O Mg Mg Ca O O O Ca Ca O Mg O Mg O O Ca", "tags": "001010111011001110000110000011110101011110001100110011000111111100001100212122211211121222112121112111212212211112122212222121111112221122221212111111111111111111111111", "positions_angstrom": [[1.993, 1.491, 8.739], [4.124, 2.274, 7.342], [1.605, 0.235, 11.099], [9.264, 4.665, 5.818], [6.996, 6.544, 11.134], [5.684, 2.677, 5.31], [4.817, 9.094, 9.187], [3.677, 4.32, 10.977], [8.478, 0.289, 10.427], [8.797, 4.752, 7.372], [8.06, 8.367, 12.639], [0.748, 5.749, 9.557], [2.145, 7.383, 7.802], [10.11, 0.345, 8.494], [6.063, 6.151, 9.879], [0.383, 8.612, 13.809], [3.393, 3.313, 9.73], [0.971, 0.713, 7.731], [4.201, 2.12, 5.736], [4.209, 0.537, 5.374], [8.827, 8.846, 5.827], [3.789, 3.331, 12.247], [8.549, 0.682, 8.9], [0.707, 1.694, 6.449], [6.186, 9.282, 5.807], [2.077, 8.446, 6.569], [9.853, 7.606, 6.137], [4.667, 9.713, 6.195], [5.381, 9.925, 11.917], [2.207, 8.246, 12.033], [9.512, 0.906, 13.312], [6.886, 4.958, 9.028], [0.854, 7.152, 8.767], [9.037, 0.975, 14.892], [7.365, 2.613, 7.441], [4.827, 5.32, 10.502], [4.688, 10.034, 7.783], [3.332, 9.03, 9.81], [0.222, 6.464, 12.071], [0.845, 8.409, 9.823], [6.596, 6.494, 13.846], [10.065, 7.369, 7.763], [2.804, 2.816, 5.163], [7.881, 3.848, 8.359], [5.626, 9.995, 10.286], [5.726, 6.391, 15.275], [1.689, 9.894, 7.174], [1.978, 3.761, 7.44], [0.348, 3.797, 11.428], [5.514, 7.542, 9.114], [3.549, 8.567, 5.894], [7.71, 10.076, 7.83], [1.983, 9.186, 10.727], [0.833, 5.277, 11.138], [2.926, 2.761, 8.309], [8.186, 3.61, 5.144], [1.425, 3.113, 6.055], [5.434, 8.325, 12.316], [9.821, 6.74, 16.548], [6.836, 9.734, 17.95], [6.777, 7.41, 12.509], [8.269, 10.053, 15.162], [6.475, 0.224, 12.779], [1.17, 7.455, 13.012], [9.304, 6.249, 5.401], [7.235, 2.443, 5.819], [7.643, 9.903, 6.22], [7.726, 0.898, 5.528], [8.643, 2.556, 9.269], [2.479, 5.314, 11.471], [0.268, 4.088, 5.484], [0.856, 7.983, 5.586], [8.407, 4.796, 23.803], [6.702, 6.616, 18.298], [1.863, 3.043, 23.427], [9.568, 3.033, 18.207], [8.405, 1.297, 23.799], [0.392, 10.045, 22.042], [9.778, 8.294, 22.328], [4.212, 1.305, 20.159], [7.068, 1.272, 19.83], [0.39, 3.046, 22.04], [5.455, 8.262, 18.485], [1.817, 8.358, 19.993], [9.54, 4.864, 20.124], [3.114, 10.051, 21.844], [4.278, 8.203, 20.175], [1.864, 10.044, 23.429], [1.864, 6.543, 23.423], [7.114, 6.544, 23.431], [4.136, 3.272, 18.05], [2.978, 2.968, 19.707], [4.53, 8.296, 22.325], [2.931, 10.102, 19.664], [3.158, 8.296, 23.795], [8.07, 10.04, 19.71], [8.055, 6.597, 19.796], [9.517, 8.246, 20.194], [7.11, 3.044, 23.428], [6.941, 8.34, 20.046], [8.095, 3.001, 19.675], [0.298, 4.695, 18.553], [0.715, 1.295, 23.855], [4.243, 5.955, 14.856], [3.158, 4.794, 23.794], [9.778, 1.294, 22.328], [0.198, 1.232, 18.353], [5.967, 8.298, 23.856], [5.64, 3.043, 22.037], [2.93, 0.813, 15.491], [9.572, 1.284, 20.116], [10.497, 5.27, 16.401], [3.256, 2.568, 16.24], [3.116, 6.546, 21.839], [7.008, 4.781, 19.969], [5.642, 6.546, 22.041], [4.525, 1.294, 22.328], [0.717, 4.797, 23.853], [9.399, 6.666, 18.155], [8.366, 10.045, 21.844], [7.113, 10.044, 23.428], [9.776, 4.795, 22.328], [8.408, 8.294, 23.801], [5.65, 4.863, 18.41], [0.717, 8.292, 23.854], [2.926, 6.491, 19.756], [0.371, 8.381, 18.631], [4.192, 9.865, 18.151], [1.434, 6.467, 18.361], [1.714, 1.342, 19.742], [6.849, 3.22, 18.006], [8.364, 6.544, 21.845], [0.392, 6.544, 22.034], [5.966, 4.794, 23.852], [4.127, 6.515, 18.093], [1.551, 2.927, 17.677], [4.529, 4.794, 22.323], [5.964, 1.294, 23.854], [3.111, 3.04, 21.84], [3.156, 1.296, 23.803], [4.307, 4.82, 20.14], [8.362, 3.048, 21.844], [1.763, 4.589, 19.908], [5.644, 10.046, 22.035], [10.234, 1.727, 11.135], [8.23, 10.276, 12.239], [10.357, 1.083, 15.942], [6.823, 3.272, 16.002], [5.578, 1.241, 18.2], [6.232, 5.132, 16.226], [5.21, 2.17, 15.836], [8.323, 2.408, 15.165], [0.471, 7.91, 16.534], [3.085, 4.958, 13.62], [9.072, 8.429, 14.214], [5.018, 0.338, 14.602], [1.484, 10.036, 18.025], [5.776, 7.871, 16.055], [4.021, 0.074, 12.482], [1.287, 9.866, 15.548], [2.458, 6.274, 16.202], [8.602, 7.263, 15.682], [3.05, 1.486, 11.714], [1.852, 6.46, 14.062], [7.507, 8.783, 16.407], [2.349, 3.808, 15.048], [9.492, 9.978, 18.239], [0.097, 3.339, 15.341]]}, "structure_after_r2SCAN": {"cell_angstrom": [10.5, 10.5, 29.0], "elements": "O O O Si O O Si Si O O O O O O Si O O Si Si O O O Si O O Si Si Si Si O O O Si Si O O O O O O O O O Si O Si O O O O O O Si Si Si O Si O Si O Si O O Si O Si Si O O O O O O O Hf O O O Hf O O O Hf O O O O Hf Hf Hf O Hf Hf Hf O Hf Hf O Hf O Hf Hf O O O Hf Hf O O O O O Hf O O O Hf O O O Hf Hf O Hf O Hf Hf O O O O O O O O O Hf O O O O O O O Ca Mg O Mg Ca O O O O Mg Mg Ca O O O Ca Ca O Mg O Mg O O Ca", "tags": "001010111011001110000110000011110101011110001100110011000111111100001100212122211211121222112121112111212212211112122212222121111112221122221212111111111111111111111111", "positions_angstrom": [[1.993, 1.491, 8.739], [4.124, 2.274, 7.342], [1.693, 0.185, 11.111], [9.264, 4.665, 5.818], [7.079, 6.517, 11.021], [5.684, 2.677, 5.31], [4.846, 9.07, 9.157], [3.738, 4.299, 10.93], [8.488, 0.299, 10.417], [8.797, 4.752, 7.372], [8.213, 8.306, 12.488], [0.758, 5.736, 9.53], [2.145, 7.383, 7.802], [10.11, 0.345, 8.494], [6.08, 6.147, 9.82], [0.562, 8.526, 13.73], [3.467, 3.329, 9.675], [0.971, 0.713, 7.731], [4.201, 2.12, 5.736], [4.209, 0.537, 5.374], [8.827, 8.846, 5.827], [3.878, 3.302, 12.19], [8.544, 0.686, 8.893], [0.707, 1.694, 6.449], [6.186, 9.282, 5.807], [2.077, 8.446, 6.569], [9.853, 7.606, 6.137], [4.667, 9.713, 6.195], [5.484, 9.862, 11.879], [2.355, 8.143, 11.948], [9.717, 0.807, 13.194], [6.848, 4.942, 8.962], [0.854, 7.152, 8.767], [9.287, 0.795, 14.781], [7.365, 2.613, 7.441], [4.865, 5.343, 10.51], [4.688, 10.034, 7.783], [3.362, 9.015, 9.753], [0.31, 6.406, 12.066], [0.864, 8.4, 9.829], [6.85, 6.405, 13.731], [10.065, 7.369, 7.763], [2.804, 2.816, 5.163], [7.881, 3.848, 8.359], [5.686, 9.94, 10.248], [5.983, 6.239, 15.156], [1.689, 9.894, 7.174], [1.978, 3.761, 7.44], [0.405, 3.747, 11.367], [5.524, 7.52, 9.046], [3.549, 8.567, 5.894], [7.71, 10.076, 7.83], [2.047, 9.143, 10.708], [0.881, 5.228, 11.096], [2.926, 2.761, 8.309], [8.186, 3.61, 5.144], [1.425, 3.113, 6.055], [5.571, 8.266, 12.304], [10.126, 6.526, 16.418], [7.167, 9.515, 17.845], [6.925, 7.356, 12.411], [8.489, 9.877, 14.989], [6.579, 0.166, 12.727], [1.345, 7.358, 12.954], [9.304, 6.249, 5.401], [7.235, 2.443, 5.819], [7.643, 9.903, 6.22], [7.726, 0.898, 5.528], [8.652, 2.566, 9.26], [2.521, 5.262, 11.401], [0.268, 4.088, 5.484], [0.856, 7.983, 5.586], [8.794, 4.538, 23.656], [7.037, 6.359, 18.16], [2.25, 2.786, 23.28], [9.888, 2.781, 18.064], [8.791, 1.039, 23.652], [0.778, 9.787, 21.895], [10.164, 8.036, 22.181], [4.575, 1.048, 20.006], [7.428, 1.038, 19.691], [0.776, 2.788, 21.893], [5.802, 8.015, 18.339], [2.178, 8.11, 19.854], [9.896, 4.613, 19.975], [3.501, 9.793, 21.697], [4.64, 7.952, 20.025], [2.25, 9.786, 23.282], [2.25, 6.285, 23.276], [7.501, 6.286, 23.284], [4.445, 3.048, 17.911], [3.339, 2.718, 19.594], [4.916, 8.038, 22.179], [3.281, 9.856, 19.511], [3.544, 8.038, 23.648], [8.421, 9.796, 19.577], [8.395, 6.352, 19.66], [9.875, 8.005, 20.064], [7.497, 2.786, 23.281], [7.296, 8.091, 19.907], [8.432, 2.775, 19.53], [0.651, 4.431, 18.42], [1.101, 1.037, 23.708], [4.486, 5.909, 14.706], [3.544, 4.536, 23.647], [10.164, 1.036, 22.181], [0.523, 0.984, 18.222], [6.353, 8.04, 23.709], [6.026, 2.785, 21.891], [3.14, 0.665, 15.35], [9.936, 1.024, 19.978], [10.78, 5.049, 16.281], [3.543, 2.391, 16.114], [3.503, 6.288, 21.693], [7.353, 4.538, 19.846], [6.029, 6.288, 21.894], [4.912, 1.036, 22.181], [1.103, 4.539, 23.706], [9.708, 6.477, 18.017], [8.752, 9.787, 21.698], [7.499, 9.787, 23.281], [10.162, 4.537, 22.181], [8.794, 8.036, 23.654], [5.975, 4.63, 18.289], [1.103, 8.034, 23.707], [3.268, 6.245, 19.621], [0.712, 8.134, 18.51], [4.518, 9.611, 17.979], [1.746, 6.216, 18.256], [2.074, 1.11, 19.576], [7.161, 3.002, 17.859], [8.751, 6.287, 21.698], [0.779, 6.286, 21.887], [6.352, 4.536, 23.706], [4.444, 6.268, 17.949], [1.838, 2.708, 17.506], [4.915, 4.536, 22.177], [6.35, 1.036, 23.707], [3.497, 2.782, 21.694], [3.543, 1.038, 23.656], [4.67, 4.574, 20.003], [8.748, 2.79, 21.697], [2.119, 4.328, 19.77], [6.03, 9.788, 21.888], [10.31, 1.677, 11.071], [8.342, 10.23, 12.221], [10.609, 0.84, 15.821], [7.068, 3.064, 15.847], [5.924, 1.007, 18.062], [6.449, 4.927, 16.047], [5.486, 1.912, 15.718], [8.615, 2.237, 15.093], [0.805, 7.665, 16.416], [3.283, 4.883, 13.545], [9.257, 8.21, 14.038], [5.216, 0.029, 14.605], [1.815, 9.791, 17.898], [6.094, 7.687, 15.982], [4.119, -0.036, 12.47], [1.551, 9.653, 15.453], [2.728, 6.068, 16.107], [8.913, 7.07, 15.553], [3.13, 1.413, 11.819], [2.049, 6.369, 13.987], [7.846, 8.601, 16.303], [2.647, 3.701, 14.981], [9.822, 9.725, 18.088], [0.375, 3.092, 15.3]]}, "run_times": ["melt and quench of 2 cells with the learned potential PET-MAD, 64 runs (168 atoms): 3,122 to 6,261 s each on 4 vCPUs (AMD EPYC, Intel Xeon).", "r²SCAN relaxation, 127 runs (168 atoms): 114 to 1,164 s each on 16 vCPUs (AMD EPYC, Intel Xeon).", "HSE06 single point, 4 runs (168 atoms): 612 to 856 s each on 16 vCPUs (AMD EPYC, Intel Xeon)."]}